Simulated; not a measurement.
{"formula": "WNi2Pt", "space_group": "I-4m2", "property": "relaxed structure and formation energy", "method": {"name": "r²SCAN", "program": "dft", "known_error": "On alloys and other crystals with few anions or none in our tests, it missed measured formation enthalpies by 0.05 eV per atom and volumes by 1.5% on average. Its competing phases and elements may have used any of our builds. Put on one zero, their energies agreed within 0.13 meV per atom in nine of ten, but about one magnetic run in fifty ended in another state."}, "notes": ["A learned potential took the relaxation's first steps, and DFT finished it. No distortion of lower symmetry was looked for, except any that an order of spins or orbitals brings, so the crystal may be unstable against one.", "The values with spin–orbit coupling rest on a further run, with no atom moved. All the others leave it out.", "The hull is built from a list of measured and predicted phases of these elements, in the same method. Most of those were relaxed by a learned potential and then loosely by DFT, which in a few left the potential's cell as it was.", "In our tests the cohesive energies of 22 transition metals missed by 0.4 eV per atom on average, and a compound carries its elements' errors in proportion.", "The states at the Fermi level are averaged over about 0.1 eV.", "A label such as Ni1 counts that element's sites, in the structure's order.", "The formation energy is relative to bcc W, ferromagnetic fcc Ni and fcc Pt."], "structure": {"cell": {"a": 3.653, "c": 7.704}, "sites": [["W", "2a", 0, 0, 0], ["Ni", "2b", 0, 0, 0.5], ["Ni", "2c", 0, 0.5, 0.25], ["Pt", "2d", 0, 0.5, 0.75]], "relaxed_in": "r²SCAN", "before_relaxation": {"source": "a calculated one from the Alexandria database", "space_group": "I-4m2", "cell": {"a": 3.696, "c": 7.751}, "sites": [["W", "2a", 0, 0, 0], ["Ni", "2b", 0, 0, 0.5], ["Ni", "2c", 0, 0.5, 0.25], ["Pt", "2d", 0, 0.5, 0.75]]}}, "values": {"formation_energy_eV_per_atom": -0.167, "energy_above_hull_meV_per_atom": 30, "cohesive_energy_eV_per_atom": 5.91, "band_gap_eV": 0.0, "states_at_fermi_level_per_eV_per_atom": 0.63, "unenhanced_sommerfeld_coefficient_mJ_per_K2_per_mol_of_atoms": 1.49, "density_g_per_cm3": 16.03, "volume_Å3_per_atom": 12.85, "magnetic_order": "none", "formation_energy_with_spin_orbit_eV_per_atom": -0.163, "band_gap_with_spin_orbit_eV": 0.0, "states_at_fermi_level_with_spin_orbit_per_eV_per_atom": 0.6, "dimensions_of_bonding": 3, "is_polar": false, "nearest_neighbours_Å": {"Ni–Pt": 2.58, "W–Ni": 2.58}, "neighbours": {"W": "8 Ni (4 at 2.58 and 4 at 2.65 Å) and 4 Pt at 2.65 Å [cuboctahedron]", "Ni1": "4 W at 2.58 Å, 4 Ni at 2.65 Å and 4 Pt at 2.65 Å [cuboctahedron]", "Ni2": "4 Pt at 2.58 Å, 4 W at 2.65 Å and 4 Ni at 2.65 Å [cuboctahedron]", "Pt": "8 Ni (4 at 2.58 and 4 at 2.65 Å) and 4 W at 2.65 Å [cuboctahedron]"}, "shortest_distances_of_other_pairs_Å": {"W–W": 3.65, "Pt–Pt": 3.65}, "lowest_mixture_of_other_formulas": [{"formula": "WNi3", "space_group": "Pmmn", "share_of_atoms": 0.5, "formation_energy_eV_per_atom": -0.068, "structure_is_by_analogy": true}, {"formula": "W2Ni3Pt4", "space_group": "C2/m", "share_of_atoms": 0.375, "formation_energy_eV_per_atom": -0.249, "structure_is_from": "Alexandria"}, {"formula": "WPt2", "space_group": "Immm", "share_of_atoms": 0.125, "formation_energy_eV_per_atom": -0.348, "structure_is_from": "the Materials Project"}], "energy_above_that_mixture_meV_per_atom": 4}, "notes_on_the_results": {"notes": ["The crystal lies 30 meV per atom above another structure of this formula, one built by analogy with a form of WNi₂Ir, in space group Pnma. That structure has a formation energy of −0.197 eV per atom and 12.9 Å³ per atom, and is listed with 16 atoms in its primitive cell. On its own mesh of k-points, that structure's gap is zero in r²SCAN.", "No lower state came from starting with parallel or opposed spins."]}, "run_times": {"relaxation_and_ground_state": ["The learned potential PET-OMat, first guess at the structure, which DFT may not use (4 atoms): 8 s on 4 vCPUs (Intel Xeon).", "r²SCAN single point, 8 runs: from 4 s (4 atoms, 600 k-points, light settings) to 39 s (8 atoms, 300 k-points, spin-polarised, light settings) on 4 vCPUs, summing to 1.9 min.", "r²SCAN relaxation (4 atoms, 800 k-points, 5 steps): 18 s on 4 vCPUs (Intel Xeon).", "r²SCAN relaxation (4 atoms, 3,888 k-points, 4 steps): 19 s on 16 vCPUs (Intel Xeon).", "r²SCAN single point with band energies (4 atoms, 864 k-points, bands at 336 k-points): 27 s on 4 vCPUs (Intel Xeon).", "r²SCAN single point with density of states (4 atoms, 3,456 k-points): 14 s on 4 vCPUs (AMD EPYC).", "r²SCAN+SOC single point with density of states (4 atoms, 3,456 k-points): 30 s on 16 vCPUs (Intel Xeon).", "Together these used 25 vCPU-minutes."]}}